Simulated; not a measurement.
{"reaction": "ZnMe(OH) → ZnMe + OH", "what": "Loss of OH from hydroxo(methyl)zinc as a radical, in the gas", "ligands": {"Me": "methyl", "OH": "hydroxo"}, "about": "Each species is calculated as one uncharged molecule in vacuum, in its lowest form found, whatever its form in a real solid, liquid or vapour. Molecules are chosen to fill series, and some have never been made.", "series": ["Loss of OH from MMe(OH) as a radical, in the gas", "Loss of X from ZnMeX as a radical, in the gas", "Loss of OH from Zn(OH)Z as a radical, in the gas"], "method": {"program": "The DFT code, in Gaussian basis sets, with all electrons and scalar relativity (X2C).", "structures": "Shapes, conformers and spins were searched with the learned potential OrbMol-v2. The lowest few of each spin were then relaxed in PBE0-D3(BJ), which also gave the harmonic vibrations. That used x2c-TZVPPall on C and H, and the energies' basis on other atoms.", "energies": "Single points on those structures, each with a search for lower electronic states, in x2c-TZVPPall (quadruple zeta from K on) with added diffuse functions, and with no counterpoise correction. Open shells are unrestricted, and so is a singlet where that lowers it. Each species has the spin that is lowest in ωB97M-V, which is the main method. ωB97M(2) is a double hybrid.", "CCSD(T)": "On restricted Hartree–Fock orbitals, in x2c-TZVPPall, plus MP2's change on going to x2c-QZVPPall with added diffuse functions. Hf to Hg instead have cc-pwCVTZ-PP and cc-pwCVQZ-PP, with core potentials. The valence is correlated, with any shells just under it, and the rest is frozen. It isn't extrapolated to a complete basis.", "thermal_terms": "An ideal gas at 1 bar, of rigid rotors with PBE0-D3(BJ)'s unscaled harmonic vibrations. The entropy of modes under about 100 cm⁻¹ is damped by Grimme's formula. Only one conformer counts, so entropies and free energies of floppy molecules are rough. All the methods share these terms, and the spin–orbit shift.", "charges_and_bond_orders": "Intrinsic charges and spin populations come from the DFT code's own form of intrinsic atomic orbitals, and bond orders are Wiberg–Mayer indices in similar orbitals.", "spin_orbit_coupling": "Only degenerate radicals' first-order lowering is counted, from their PBE0 orbitals, or for a free atom from the DFT code's built-in PBE atom."}, "check_against_measurements": "This reaction counts as unchecked, as the check had too few cases like it. On 36 measured main-group bond enthalpies (nearly all to H, halogens or alkyls, and none of them to Ga or In), ωB97M-V is off by a mean of 10 kJ/mol (3.1%), and passes the marks that were set beforehand.", "check_of_the_search": "Of 139 random reactions that were searched again, with 2.5 times the effort and other random starts, 0 of 263 species and 2 of 32 saddles came out over 4 kJ/mol lower. The largest fall in a barrier was 41 kJ/mol (13%). The reaction enthalpies moved by a mean of 0.1 kJ/mol (0.04%). That leaves out 1 whose repeat hadn't ended.", "products_less_reactants": {"enthalpy_at_298_K_kJ_per_mol": {"ωB97M-V": 426.2, "PBE0-D3(BJ)": 411.1, "r²SCAN-D4": 417.0, "ωB97M(2)": 434.0, "CCSD(T)": 438.9}, "agreement": "The 5 values agree on its sign. They span 28 kJ/mol, or 7% of ωB97M-V's.", "its_parts_kJ_per_mol": {"ωB97M-V electronic energy": 437.9, "spin–orbit shift": -0.8, "PBE0-D3(BJ) zero-point energy": -14.3, "heating to 298 K": 3.5}, "PBE0-D3(BJ)_entropy_at_298_K_J_per_mol_K": 130, "ωB97M-V_Gibbs_energy_at_1_bar_kJ_per_mol": {"298 K": 388, "500 K": 360, "700 K": 333}, "D3(BJ)_dispersion's_part_of_PBE0's_value_kJ_per_mol": 1.8}, "the_broken_bond_in_PBE0-D3(BJ)": {"ligand": "OH", "distances_Å": {"Zn–O": 1.769}, "bond_order": 0.43, "relaxed_force_constant_N_per_m": 351, "ligand's_intrinsic_charge_e": -0.76, "ligand's_Bader_charge_e": -0.65, "electronic_energy_to_part_the_unrelaxed_fragments_kJ_per_mol": 428, "their_relaxation_afterwards_kJ_per_mol": {"the rest": -5, "the ligand": -1}}, "ceilings_on_the_rate": {"method": "A rough ceiling, as no path was searched: the equilibrium constant, times the rate at which the two products would rejoin if every collision of hard spheres 5 Å across did so, and at most kT/h. A barrier to rejoining, a change of spin or the need to line up makes the real rate lower, perhaps by powers of ten. It's the forward rate alone, in the high-pressure limit, so a small molecule at a reactor's pressure can be far slower, and a surface far faster. The rates aren't checked against measurements, and an error of 10 kJ/mol changes one 8-fold at 300 °C. The methods share their entropies, whose error can be tenfold too, and isn't in the spread.", "200 °C": {"log10_of_the_rate_per_s": {"ωB97M-V": -30.1, "PBE0-D3(BJ)": -28.5, "r²SCAN-D4": -29.1, "ωB97M(2)": -31.0, "CCSD(T)": -31.5}, "spread_across_methods_in_powers_of_ten": 3.1, "in_ωB97M-V": {"set_by": "the products' parting", "ΔH_kJ_per_mol": 426, "log10_of_the_prefactor_of_exp(−ΔH/RT)_per_s": 16.9}}, "300 °C": {"log10_of_the_rate_per_s": {"ωB97M-V": -21.9, "PBE0-D3(BJ)": -20.6, "r²SCAN-D4": -21.1, "ωB97M(2)": -22.6, "CCSD(T)": -23.1}, "spread_across_methods_in_powers_of_ten": 2.5, "in_ωB97M-V": {"set_by": "the products' parting", "ΔH_kJ_per_mol": 425, "log10_of_the_prefactor_of_exp(−ΔH/RT)_per_s": 16.8}}, "400 °C": {"log10_of_the_rate_per_s": {"ωB97M-V": -16.2, "PBE0-D3(BJ)": -15.0, "r²SCAN-D4": -15.4, "ωB97M(2)": -16.8, "CCSD(T)": -17.1}, "spread_across_methods_in_powers_of_ten": 2.2, "in_ωB97M-V": {"set_by": "the products' parting", "ΔH_kJ_per_mol": 425, "log10_of_the_prefactor_of_exp(−ΔH/RT)_per_s": 16.8}}}, "species": [{"species": "ZnMe(OH)", "name": "hydroxo(methyl)zinc", "formula": "CH4OZn", "spin": "singlet", "starts_relaxed": {"by the learned potential": 32, "by DFT, until clearly higher": 3}, "in_PBE0-D3(BJ)": {"bonds_to_the_centre": [{"ligand": "Me", "count": 1, "distances_Å": {"Zn–C": 1.905}, "bond_order": 0.67, "relaxed_force_constant_N_per_m": 245, "ligand's_intrinsic_charge_e": -0.52}, {"ligand": "OH", "count": 1, "distances_Å": {"Zn–O": 1.769}, "bond_order": 0.43, "relaxed_force_constant_N_per_m": 351, "ligand's_intrinsic_charge_e": -0.76}], "angles_degrees": {"C–Zn–O": [176]}, "centre's_charge_e": {"intrinsic": 1.28, "Bader": 0.99}, "dipole_moment_D": 1.83, "highest_filled_level_eV": -8.07, "orbital_gap_eV": 7.42, "zero_point_energy_kJ_per_mol": 126.5, "entropy_at_298_K_J_per_mol_K": 308, "strongest_harmonic_infrared_bands_[cm⁻¹,km/mol]": [[691, 77], [713, 67], [722, 29], [756, 56], [3934, 48]], "atoms_Å": "Zn 0.000 0.000 0.000; C 0.301 -1.876 -0.137; H -0.290 -2.297 -0.952; H 0.019 -2.383 0.787; H 1.354 -2.084 -0.336; O -0.361 1.731 0.031; H 0.122 2.260 0.665"}}, {"species": "ZnMe", "name": "methylzinc", "formula": "CH3Zn", "spin": "doublet", "⟨S²⟩_in_ωB97M-V": 0.756, "starts_relaxed": {"by the learned potential": 16, "by DFT, until clearly higher": 3}, "in_PBE0-D3(BJ)": {"bonds_to_the_centre": [{"ligand": "Me", "count": 1, "distances_Å": {"Zn–C": 2.005}, "bond_order": 0.64, "relaxed_force_constant_N_per_m": 138, "ligand's_intrinsic_charge_e": -0.57}], "centre's_charge_e": {"intrinsic": 0.57, "Bader": 0.32}, "centre's_intrinsic_spin_population": 0.57, "dipole_moment_D": 0.25, "highest_filled_level_eV": -5.12, "orbital_gap_eV": 2.98, "zero_point_energy_kJ_per_mol": 89.6, "entropy_at_298_K_J_per_mol_K": 254, "strongest_harmonic_infrared_bands_[cm⁻¹,km/mol]": [[452, 9], [1099, 5], [1432, 8], [3048, 14], [3156, 14]], "atoms_Å": "Zn 0.000 0.000 0.000; C -0.576 1.167 -1.526; H -1.552 1.592 -1.293; H -0.636 0.559 -2.429; H 0.159 1.962 -1.656"}}, {"species": "OH", "name": "hydroxyl radical", "formula": "HO", "smiles": "[OH]", "spin": "doublet", "⟨S²⟩_in_ωB97M-V": 0.753}], "run_times": ["search over shapes, conformers and spins, with the learned potential OrbMol-v2, 3 runs (2 to 7 atoms): 14 to 20 s each on 4 vCPUs (AMD EPYC, Intel Xeon).", "PBE0-D3(BJ) relaxations and vibrations, in the DFT code, 3 runs (2 to 7 atoms): 5 to 71 s each on 4 vCPUs (AMD EPYC).", "single points in four functionals, with PBE0's charges and bond orders, in the DFT code, 3 runs (2 to 7 atoms): 8 to 32 s each on 4 vCPUs (AMD EPYC).", "CCSD(T) in a triple-zeta basis, and MP2 in a quadruple-zeta one, in the DFT code (7 atoms): 13 s on 8 vCPUs (AMD EPYC).", "CCSD(T) in a triple-zeta basis, and MP2 in a quadruple-zeta one, in the DFT code, 2 runs (2 to 5 atoms): 3 to 20 s each on 4 vCPUs (AMD EPYC).", "PBE0-D3(BJ) single points of the two unrelaxed fragments, in the DFT code (5 atoms): 6 s on 4 vCPUs (AMD EPYC)."]}